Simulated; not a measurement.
{"formula": "CoSn8", "space_group": "P-62m", "property": "electric field gradients and quadrupole couplings", "method": {"name": "r²SCAN", "program": "dft", "known_error": "In our tests on 74 crystals, 83 quadrupole couplings of various elements lay typically 10% from the measured ones, and within 25% four times in five, though small ones can be far off."}, "notes": ["The gradients are for atoms at rest. Vzz is the tensor's principal value of largest size. A coupling is the size of eQVzz/h, for the isotope's tabulated quadrupole moment Q (Stone, IAEA, INDC(NDS)-0833, 2021). A site's number counts its element's sites in the structure's order.", "Spin–orbit coupling is left out, which can move the gradients at and beside Sn. In our tests it moved some heavy elements' by next to nothing, and Bi's in Bi₂Se₃ by over half.", "The remaining notes are on the crystal's structure and ground state.", "r²SCAN puts the magnetic metals Cr, Fe and Co too low in energy beside many of their compounds, so one that has been made can seem unstable, most of all where that element is among its competing phases. r²SCAN puts grey tin, the reference for Sn, about 0.1 eV per atom too far below white tin, the metal (against the real difference in Mehl et al., arXiv:2010.07168). So a metal's formation energy can be about 0.1 eV too high for each Sn atom, as our fit to measured intermetallics also finds, with a wide scatter. That changes its energy above the hull only where elemental Sn is a competing phase."], "caution": "Some of these results are doubtful; see the notes after them.", "values": {"sites": {"Co": {"Vzz_1e21_V_per_m2": -0.4, "asymmetry": 0.0, "Vzz_axis": "along c", "isotope": "59Co", "quadrupole_coupling_size_MHz": 4.1, "highest_NQR_line_MHz": 0.88}, "Sn1": {"Vzz_1e21_V_per_m2": 0.85, "asymmetry": 0.0}, "Sn2": {"Vzz_1e21_V_per_m2": -10.5, "asymmetry": 0.13}, "Sn3": {"Vzz_1e21_V_per_m2": 11.6, "asymmetry": 0.28}}}, "structure": {"cell": {"a": 8.065, "c": 4.028}, "sites": [["Co", "1a", 0, 0, 0], ["Sn", "2d", "1/3", "2/3", 0.5], ["Sn", "3f", 0.3458, 0, 0], ["Sn", "3g", 0.7719, 0, 0.5]], "relaxed_in": "r²SCAN", "starting_structure": "a calculated one from the Alexandria database"}, "ground_state": {"method": "r²SCAN", "program": "dft", "energy_above_hull_meV_per_atom": 177, "magnetic_order": "none"}, "notes_on_the_results": {"notes": ["By Löwdin's projections, Co's d orbitals hold 8.07 electrons, and dxy + dx²−y² − (dxz + dyz)/2 − dz² is 0.00, with z along the axis of Vzz. These counts move charge from anions to cations, so they compare only between sites with like neighbours, and to about 0.03 electron. A positive imbalance makes Vzz more positive, but uneven p orbitals, which aren't counted, often outweigh it.", "At Sn1, Sn2 and Sn3, a coarser mesh of k-points may change the gradient by up to a quarter, or by 0.04 × 10²¹ V/m² where it is small."]}, "run_times": {"this_property": ["r²SCAN single point with electric field gradients (9 atoms, 2,000 k-points): 20 s on 16 vCPUs (AMD EPYC).", "r²SCAN single point with electric field gradients (9 atoms, 1,024 k-points): 49 s on 4 vCPUs (AMD EPYC).", "r²SCAN single point (9 atoms, 432 k-points): 35 s on 4 vCPUs (AMD EPYC).", "Together these used 11 vCPU-minutes."]}}